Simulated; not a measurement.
{"formula": "Cd(NH3)2Br2", "space_group": "C2/m", "property": "refractive index and optical absorption", "method": {"name": "r²SCAN+rVV10 by independent particles, moved to HSE06's gap, without excitons, local fields, phonons or spin–orbit coupling", "program": "dft", "known_error": "In our tests on 54 crystals with direct gaps over 1.2 eV, it missed the refractive index measured below the gap by 3% on average, while Abbe numbers were about a quarter too high, and absorption near the edge was often only half the measured."}, "notes": ["Local fields would lower the index and the absorption most for light polarised perpendicular to its chains.", "The onsets rest on HSE06's gap, which is too narrow in such halides, and leave out excitons, which lower a real edge and so take back part of that error. In our tests on five, that gap lay from 1.5 eV under the measured edge of absorption to 0.3 above it.", "The remaining notes are on the crystal's structure and ground state.", "The gap in r²SCAN+rVV10 is typically 20 to 30% too narrow, by our tests."], "caution": "Some of these results are doubtful; see the notes after them.", "structure": {"cell": {"a": 8.46, "b": 8.387, "c": 4.115, "beta": 90.21}, "sites": [["Cd", "2a", 0, 0, 0], ["N", "4i", 0.2668, 0, 0.0085], ["H", "4i", 0.3157, 0, 0.7832], ["H", "8j", 0.1894, 0.4026, 0.8729], ["Br", "4h", 0, 0.2359, 0.5]], "relaxed_in": "r²SCAN+rVV10", "starting_structure": "a guess, made by putting other elements into another crystal's structure, and relaxing or resizing it with learned potentials"}, "values": {"refractive_index_at_long_wavelengths": 1.77, "electronic_permittivity": 3.12, "refractive_index_at_589_nm": 1.8, "refractive_index_at_589_nm_by_polarisation": {"at 12° from a": 1.75, "along b": 1.81, "at 12° from c": 1.83}, "birefringence_at_long_wavelengths": 0.077, "birefringence_at_589_nm": 0.083, "abbe_number": 35, "onset_of_direct_absorption_at_1_per_μm_eV": 4.82, "onset_above_band_gap_eV": 0.22, "onset_of_direct_absorption_at_10_per_μm_eV": 5.76, "direct_absorption_at_589_nm_per_μm": 0, "efficiency_of_an_ideal_solar_cell_0.5_μm_thick_by_direct_absorption_percent": 0.0}, "ground_state": {"method": "r²SCAN+rVV10", "program": "dft", "energy_above_hull_meV_per_atom": 0, "magnetic_order": "none"}, "notes_on_the_results": {"notes": ["Every transition is moved up by 0.81 eV, which makes the least direct gap 4.60 eV, as in HSE06. That is also its band gap.", "The transition across r²SCAN+rVV10's least direct gap, at Γ, is forbidden or nearly so: its Kane energy 2|p|²/m is under 0.01 eV. The first transition at that point whose mean Kane energy is 1 eV or more lies 0.12 eV higher.", "Some polarisation reaches 1 per μm at 4.74 eV, and at 5.24 eV all of them do, a spread of 0.51 eV. The first polarisation lies along a and the last along b, 90° apart.", "Up to 12 eV, the mean ε₂, smoothed by 0.1 eV, has a peak of 5.3 at 7.9 eV.", "Spin–orbit coupling, which is left out, narrows the band gap by 0.07 eV, and may move the onsets by as much."]}, "run_times": {"this_property": ["HSE06 single point with band energies (11 atoms, 45 k-points, bands at 5 k-points): 7 s on 16 vCPUs (AMD EPYC).", "r²SCAN+rVV10 single point with independent-particle optics (11 atoms, 128 k-points, 58 bands, k·p interpolation between the k-points): 29 s on 4 vCPUs (AMD EPYC).", "r²SCAN+rVV10 single point with independent-particle optics (11 atoms, 128 k-points, 1 k-point for the optics, 20 empty bands): 11 s on 4 vCPUs (AMD EPYC).", "Together these used 4.5 vCPU-minutes."]}}